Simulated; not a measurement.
{"formula": "AlSiCN", "space_group": "P3m1", "property": "Raman spectrum", "method": {"name": "harmonic modes at Γ, from force constants, Born charges and Raman tensors by perturbation theory in r²SCAN, with Placzek's formula for a powder's areas at 532 nm and 300 K, off resonance", "program": "The DFT code, with our own scripts for the modes, their symmetries and their areas", "known_error": "In our tests on 40 insulators, half of 110 measured Raman lines were met within 1.4%, and nine in ten within 7%; the line of largest area was the one that is measured strongest in 8 of 10 crystals (whose spectra we took from memory), and no efficiency was set against a measured one."}, "notes": ["Strongest means of largest area. Widths aren't calculated, and a narrow line may stand taller.", "Only a few kinds of bond are examined in naming a mode's motion, so it may also stretch others.", "Stability away from Γ wasn't calculated.", "The remaining notes are on the crystal's structure and ground state.", "The gap in r²SCAN is typically 20 to 30% too narrow, by our tests."], "caution": "Some of these results are doubtful; see the notes after them.", "structure": {"cell": {"a": 3.091, "c": 5.022}, "sites": [["Al", "1a", 0, 0, 0], ["Si", "1b", "1/3", "2/3", 0.4894], ["C", "1a", 0, 0, 0.6011], ["N", "1b", "1/3", "2/3", 0.1293]], "relaxed_in": "r²SCAN", "starting_structure": "a calculated one from the Materials Project"}, "values": {"lines_allowed_by_symmetry": 6, "strongest_line_cm-1": 703, "strongest_line_percent_of_area": 23, "strongest_line_efficiency_1e-9_per_cm_per_sr": 25, "total_efficiency_1e-9_per_cm_per_sr": 110, "lines": [{"frequency_cm-1": 258, "symmetry": "E", "area_percent_of_strongest": 77, "kinetic_energy_and_motion": "Al 38%, Si 36%"}, {"frequency_cm-1": 548, "symmetry": "A1", "area_percent_of_strongest": 9, "kinetic_energy_and_motion": "Al 66%, Si 24%"}, {"frequency_cm-1": 657, "symmetry": "E", "area_percent_of_strongest": 95, "kinetic_energy_and_motion": "N 71%, Al 28%"}, {"frequency_cm-1": 703, "symmetry": "A1", "area_percent_of_strongest": 100, "kinetic_energy_and_motion": "Si 41%, N 40%, C 19%; stretches Si–N"}, {"frequency_cm-1": 793, "symmetry": "A1", "area_percent_of_strongest": 51, "kinetic_energy_and_motion": "C 61%, N 38%"}, {"frequency_cm-1": 801, "symmetry": "E", "area_percent_of_strongest": 97, "kinetic_energy_and_motion": "C 70%, Si 30%; stretches Si–C"}], "optical_modes_by_where_symmetry_allows_them": {"Raman and infrared": "3A1 + 3E"}, "mean_electronic_permittivity": 5.36}, "ground_state": {"method": "r²SCAN", "program": "dft", "energy_above_hull_meV_per_atom": 38, "magnetic_order": "none"}, "notes_on_the_results": {"notes": ["The line at 801 cm⁻¹ is 97% as strong as the strongest, so a small error could make them change places.", "In the vibration at 703 cm⁻¹, with the largest move of an atom taken as 0.1 Å, the first-order changes of length include +0.17 Å for Si–N (1.81 Å long), −0.04 Å for Si–C (1.87 Å long), −0.04 Å for Al–N (1.90 Å long) and +0.09 Å for Al–C (2.00 Å long).", "Polar modes are given at their transverse frequencies, with only the Raman area that is scattered within about 15 cm⁻¹ of those. Their longitudinal and oblique waves scatter at other frequencies, up to 981 cm⁻¹, and are left out of the lines, the total and the shares."]}, "run_times": {"this_property": ["r²SCAN DFPT Γ-point phonons, permittivity and Born charges with their ground state (4 atoms, 243 k-points, further k-points of its own for the field's response): 14 s on 4 vCPUs (AMD EPYC).", "r²SCAN DFPT Raman tensors and χ⁽²⁾ with their ground state (4 atoms, 75 k-points, 486-point k-mesh for the density and further k-points of its own for the field's response): 21 s on 16 vCPUs (AMD EPYC).", "Together these used 6.5 vCPU-minutes."]}}